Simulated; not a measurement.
{"formula": "C12H10Cl2CuN2O5", "space_group": "P-1", "property": "effective masses", "method": {"name": "r²SCAN+rVV10 without spin–orbit coupling or phonons, as the bare bands' conductivity masses, averaged over each edge's carriers at 300 K", "program": "The DFT code and BoltzTraP2 26.3.1"}, "notes": ["A carrier's mass is the harmonic mean over directions.", "The distance to the next band is the least at one k-point, among the states within 0.1 eV of the edge.", "A density-of-states mass is that of one band with both spins which would hold as many carriers.", "The moments are held in their order, which a real crystal may have lost at 300 K. Another order, even of nearly the same energy, can halve or double a heavy mass.", "Values are capped at 50 mₑ. A heavier mass is only rough, and the interpolation's noise can make it far too light.", "Coordinates of k are in the reciprocal axes of the conventional cell.", "The remaining notes are on the crystal's structure and ground state.", "r²SCAN binds monovalent Cu in halides too weakly against divalent Cu and the metal, by 0.3 to 0.5 eV for each Cu atom in our tests against measurement. So it makes the real CuCl, CuBr and CuI unstable, and halides with less Cu too stable.", "Without a U, the gap in r²SCAN+rVV10 of a compound with moments on an open d shell can be several times too narrow.", "r²SCAN+rVV10 can choose the wrong magnetic order, or give one to a crystal that really has none."], "caution": "Some of these results are doubtful; see the notes after them.", "values": {"electron_mass_mₑ": "over 50", "electron_masses_by_direction_mₑ": {"along b": 24, "at 24° from [111]": "over 50", "at 11° from [10−1]": "over 50"}, "electron_density_of_states_mass_mₑ": 12, "effective_density_of_conduction_states_at_300_K_per_cm3": 1e+21, "conduction_bottom_at": "Γ", "distance_to_the_next_conduction_band_of_its_spin_eV": 0.03, "distance_to_the_conduction_bottom_of_the_other_spin_eV": 0.32, "hole_mass_mₑ": "over 50", "hole_masses_by_direction_mₑ": {"at 14° from b": 44, "at 8° from [111]": "over 50", "at 23° from [10−1]": "over 50"}, "hole_density_of_states_mass_mₑ": 11, "effective_density_of_valence_states_at_300_K_per_cm3": 8.7e+20, "valence_top_at": "zone-boundary point k = (0.5, 0, −0.5)", "distance_to_the_next_valence_band_of_its_spin_eV": 0.05, "distance_to_the_valence_top_of_the_other_spin_eV": 0.22}, "structure": {"cell": {"a": 7.117, "b": 9.162, "c": 11.5, "alpha": 109.61, "beta": 97, "gamma": 107.5}, "sites": [["N", "2i", 0.0823, 0.3449, 0.3839], ["N", "2i", 0.1602, 0.6094, 0.3336], ["H", "2i", 0.1297, 0.0362, 0.6175], ["H", "2i", 0.1544, 0.2396, 0.5061], ["H", "2i", 0.1475, 0.8922, 0.2124], ["H", "2i", 0.1875, 0.1861, 0.0523], ["H", "2i", 0.2351, 0.6235, 0.9244], ["H", "2i", 0.2954, 0.8364, 0.8843], ["H", "2i", 0.3359, 0.8568, 0.3921], ["H", "2i", 0.3456, 0.0548, 0.1192], ["H", "2i", 0.3816, 0.2305, 0.2209], ["H", "2i", 0.4756, 0.6591, 0.1385], ["Cu", "2i", 0.3075, 0.5701, 0.4739], ["C", "2i", 0.0033, 0.4759, 0.2481], ["C", "2i", 0.0395, 0.6737, 0.724], ["C", "2i", 0.0512, 0.2164, 0.4191], ["C", "2i", 0.0566, 0.3653, 0.8704], ["C", "2i", 0.1043, 0.9359, 0.6504], ["C", "2i", 0.109, 0.5157, 0.8558], ["C", "2i", 0.1041, 0.7724, 0.2195], ["C", "2i", 0.172, 0.3504, 0.9807], ["C", "2i", 0.1974, 0.8229, 0.7987], ["C", "2i", 0.2092, 0.7541, 0.3199], ["C", "2i", 0.2315, 0.955, 0.7605], ["C", "2i", 0.4102, 0.1109, 0.8358], ["O", "2i", 0.1024, 0.2009, 0.98], ["O", "2i", 0.2833, 0.1377, 0.1464], ["O", "2i", 0.3155, 0.4663, 0.0627], ["O", "2i", 0.4061, 0.2372, 0.8071], ["O", "2i", 0.4534, 0.8821, 0.084], ["Cl", "2i", 0.4192, 0.5156, 0.6443], ["Cl", "2i", 0.4836, 0.1625, 0.4251]], "relaxed_in": "r²SCAN+rVV10", "starting_structure": "a measured one from the Crystallography Open Database"}, "ground_state": {"method": "r²SCAN+rVV10", "program": "dft", "energy_above_hull_meV_per_atom": 180, "magnetic_order": "ferromagnetic", "kind_of_order_is_decided_in_this_method": false}, "notes_on_the_results": {"notes": ["Electrons, whose edge lies at Γ: 24.3 mₑ along b, 1900 at 24° from [111] and 5500 at 11° from [10−1], with a harmonic mean of 72. Their density-of-states mass, that of one band with both spins which would hold as many carriers as all their valleys do, is 11.8 mₑ. At the edge's own wavevector, the next band of its spin lies 0.09 eV higher. Among the states within 0.1 eV of the edge, that vertical distance falls to about 0.03 eV. The other spin's edge lies about 0.32 eV higher.", "Holes, whose edge lies at the zone-boundary point k = (0.5, 0, −0.5): 43.7 mₑ at 14° from b, 130 at 8° from [111] and 900 at 23° from [10−1], with a harmonic mean of 95. Their density-of-states mass, that of one band with both spins which would hold as many carriers as all their valleys do, is 10.6 mₑ. At the edge's own wavevector, the next band of its spin lies 0.10 eV lower. Among the states within 0.1 eV of the edge, that vertical distance falls to about 0.05 eV. The other spin's edge lies about 0.22 eV lower.", "HSE06 puts the conduction bottom at zone-boundary point k = (0, 0.5, 0), so the electrons' masses may differ from these.", "HSE06 puts the valence top at zone-boundary point k = (0, 0.5, 0), so the holes' masses may differ from these.", "The gap of these bands, 1.48 eV, is well under HSE06's, 3.04, but HSE06 can overstate the gaps of such compounds, so either may be the nearer.", "The remaining notes are on the crystal's structure and ground state.", "Its volume ends 5% smaller than in the measured structure from which it began. The calculation leaves out thermal and zero-point expansion.", "The magnetic order is undecided, since the lowest states are too close to rank with confidence.", "The gap depends on the order: in r²SCAN+rVV10 and on the same k-points, another state, with opposed spins and no net moment, has a gap that is 0.07 eV wider."], "on_the_method": {"known_error": "We have no test on magnets or on crystals of molecules or on bands as narrow as its electrons' and holes', whose masses depend strongly on the functional, and whose real carriers often hop as small polarons."}}, "run_times": {"this_property": ["r²SCAN+rVV10 single point with band energies, 4 runs (64 atoms, 72 k-points, spin-polarised): from 1.8 min (bands at 58 k-points) to 8.8 min (bands at 320 k-points) on 16 vCPUs, summing to 15 min.", "BoltzTraP2, band interpolation and Boltzmann transport (64 atoms, 9 bands, 58 irreducible k-points): 3 s on 4 vCPUs (Intel Xeon).", "Together these used 3.9 vCPU-hours."]}}